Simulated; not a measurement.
{"formula": "Sr2InTaO6", "space_group": "C2/m", "property": "point defect", "of": {"defect": "Sr on In's site"}, "method": {"name": "HSE06 supercell at one k-point, with the atoms held where r²SCAN left them after a search in PBEsol, and corrected for its size", "program": "VASP 6.6.1, with our DFT code for the band gap and the permittivities, and pydefect 0.10.1 for the correction", "known_error": "This sort of defect wasn't checked systematically, but donors' levels deeper than 0.1 eV were 0.3 eV from measured ones on average, and anion vacancies' 0.5 eV; it binds localised holes less deeply than our study in r²SCAN, by up to 2 eV in the widest gaps."}, "notes": ["Charges from +3 to −1 were calculated, in a supercell of 60 atoms whose images lie 9.9 Å apart. There, at one mean-value k-point, away from Γ, VASP relaxed 15 defect structures with PBEsol, and then, with r²SCAN, the best at each charge that the defect held. A relaxation stops, often at its first step in the second functional, once it is predicted to gain under 4 meV more in the first or 8 meV in the second, and that gain is counted. One that runs out of steps may have up to 50 meV left. The size correction (after Kumagai and Oba) uses a static permittivity of 18 to 32 by axis.", "This Sr has no valence electron left to give once the defect's charge is −1, so at +1 the further holes are on the host's atoms. Only the nearest neighbours are listed, so longer bonds may be left out.", "The remaining notes are on the crystal's structure and ground state.", "In a wide-gap oxide of Ti, V, Nb, Ta, Mo or W, the gap in r²SCAN is typically 0 to 15% below the measured edge of absorption, by our tests."], "caution": "Some of these results are doubtful; see the notes after them.", "structure": {"cell": {"a": 9.923, "b": 5.746, "c": 5.785, "beta": 125.39}, "sites": [["Sr", "4i", 0.2495, 0, 0.7412], ["In", "2a", 0, 0, 0], ["Ta", "2d", 0, 0.5, 0.5], ["O", "4i", 0.261, 0, 0.1848], ["O", "8j", 0.0415, 0.2585, 0.3029]], "relaxed_in": "r²SCAN", "starting_structure": "a calculated one from the Materials Project"}, "values": {"host_band_gap_eV": 5.72, "stable_charges": [1, 0, -1], "transition_levels": [{"charges": "+1/0", "above_valence_band_eV": 0.7, "below_conduction_band_eV": 5.02}, {"charges": "0/-1", "above_valence_band_eV": 0.73, "below_conduction_band_eV": 5.0}]}, "ground_state": {"method": "r²SCAN", "program": "our DFT code", "energy_above_hull_meV_per_atom": 0, "magnetic_order": "none"}, "notes_on_the_results": {"notes": ["VASP then ran HSE06 on three of the defect's structures and on the perfect cell, with the atoms held. Those are the states that were stable in r²SCAN or might become so, and the hybrid hasn't tested any other charge. The valence-band top is the perfect cell's highest level, moved by r²SCAN's step from its k-point to the true top, and the gap of 5.7 eV is HSE06's by our DFT code. These values leave out spin–orbit coupling, which narrows the ground state's gap by 0.02 eV.", "As the Fermi level rises through the gap, the defect's charge goes from +1 to 0, then −1. (+1/0) lies 0.70 eV above the valence-band top and 5.02 eV below the conduction-band bottom. (0/−1) lies 0.73 eV above the valence-band top and 5.00 eV below the conduction-band bottom.", "Counting from the valence-band top, the study from r²SCAN's energies, in the same gap, has (+1/0) unsettled at 0.27 eV; (0/−1) at 1.10 eV. That study's energy at a charge of 0 isn't plain r²SCAN's, whose self-interaction tends to spread a carrier. The trapped hole's energy is taken from its orbital, as calculated in the same structure without that carrier.", "At a charge of −1, it has 6 O at 2.34 Å, where In had 6 O at 2.15 Å. At a charge of 0, with one unpaired electron and 90% of the atoms' spin on two O, it has 6 O at 2.30 to 2.38 Å, where In had 6 O at 2.15 Å. At a charge of +1, it has 6 O at 2.26 to 2.38 Å, where In had 6 O at 2.15 Å, and one O atom has moved 1.7 Å off its site, and two O have formed a bond of 1.50 Å.", "At a charge of +1, HSE06 leaves a force of 0.9 eV/Å, net of any in the perfect cell, on an atom, so that state might gain up to some tenths of an eV by relaxing. With self-interaction taken out, the study in r²SCAN traps a hole 1.10 eV from the valence-band top, at a charge of 0. Methods can differ by half an eV or more on such a carrier, even on one structure.", "The charge 0 is stable by only 0.02 eV, which is within this method's error, so it may not be stable at all. In the study in r²SCAN, the last hole at a charge of +1 is bound hardly more deeply, if at all, than one that traps itself in the perfect crystal, which gains 0.60 eV with its self-interaction avoided. So it may belong or pass to the host, and that charge may not be stable. In such a compound of Ta, HSE06's gap may be too wide as well as too narrow, and the levels' depths err with it.", "Another form of this crystal is 4 meV per atom lower, so this one may be unstable to a distortion that this supercell can't hold."]}, "run_times": {"this_property": ["Our DFT code, r²SCAN single point (10 atoms, 4×4×4 k-mesh): 10 s on 4 vCPUs (AMD EPYC).", "Our DFT code, HSE06 single point with band energies (10 atoms, 48 k-points, bands at 4 k-points): 37 s on 16 vCPUs (AMD EPYC).", "Our DFT code, r²SCAN single point with band energies (10 atoms, 5×5×5 k-mesh, bands at 4 k-points): 11 s on 4 vCPUs (AMD EPYC).", "Our DFT code, r²SCAN DFPT Γ-point phonons, permittivity and Born charges with their ground state (10 atoms, 4×4×4 k-mesh, further k-points of its own for the field's response): 16 s on 16 vCPUs (AMD EPYC).", "pydefect, finite-size charge corrections, 21 runs: 2 to 4 s each on 4 vCPUs, summing to 56 s.", "Its runs, timed or not, include those on the perfect crystal, and the semilocal search for the defect's structures."]}}